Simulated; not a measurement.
{"formula": "WRhPt2", "space_group": "Pmmn", "property": "plasma frequency and Fermi velocity", "method": {"name": "r²SCAN", "program": "The DFT code and BoltzTraP2 26.3.1", "known_error": "In our tests on 28 metals, its plasma frequencies missed the measured ones by 13% in the median and were mostly too high, most of all in the magnets Fe and FeSn, at 1.7 and 2.6 times the measured."}, "notes": ["BoltzTraP2 interpolated the bands from 720 irreducible k-points. The sums over the Fermi surface are at 300 K, without spin–orbit coupling. The plasma frequency is Drude's, unscreened. All electrons are taken to have one mean free path λ, which isn't calculated. Correlations that make electrons heavier are left out."], "structure": {"origin_choice": 2, "cell": {"a": 4.48, "b": 5.477, "c": 4.829}, "sites": [["W", "2a", 0.25, 0.25, 0.1556], ["Rh", "2b", 0.25, 0.75, 0.1491], ["Pt", "4e", 0.25, 0.5006, 0.6644]], "relaxed_in": "r²SCAN", "starting_structure": "a calculated one from the Alexandria database"}, "values": {"plasma_frequency_eV": 3.52, "rms_fermi_velocity_1e5_m_per_s": 3.31, "resistivity_times_mean_free_path_1e-16_ohm_m2": 15.2, "lowest_plasma_frequency_eV": 2.27, "highest_plasma_frequency_eV": 4.33, "resistivity_times_mean_free_path_along_best_axis_1e-16_ohm_m2": 11.4, "resistivity_times_mean_free_path_along_worst_axis_1e-16_ohm_m2": 32.8}, "ground_state": {"method": "r²SCAN", "program": "dft", "energy_above_hull_meV_per_atom": 0, "magnetic_order": "none"}, "notes_on_the_results": {"notes": ["The plasma frequency is 4.33 eV along b, 3.65 along a and 2.27 along c, with a root mean square of 3.52. On their own k-mesh, these sums have 0.64 states per eV and atom at the Fermi level.", "The resistivity times λ is 11.4 × 10⁻¹⁶ Ω m² along b, 12.7 along a and 32.8 along c, with a harmonic mean of 15.2."]}, "run_times": {"this_property": ["r²SCAN single point with band energies (8 atoms, 360 k-points, bands at 112 k-points): 20 s on 4 vCPUs (AMD EPYC).", "r²SCAN single point with band energies, 4 runs (8 atoms, 360 k-points): from 8 s (bands at 300 k-points) to 14 s (bands at 320 k-points) on 16 vCPUs, summing to 46 s.", "BoltzTraP2, band interpolation and Boltzmann transport, 3 runs (8 atoms): from 4 s (6 bands, 112 irreducible k-points) to 7 s (7 bands, 720 irreducible k-points) on 4 vCPUs (AMD EPYC), summing to 16 s.", "Together these used 15 vCPU-minutes."]}}